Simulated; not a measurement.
{"formula": "RbNiI3", "space_group": "P6_3/mmc", "property": "Bader charges", "method": {"name": "r²SCAN+U+rVV10 (U = 2.4 eV on Ni), with Bader's analysis of the density", "program": "our DFT code", "known_error": "In our tests on over 100 crystals, our DFT code's and VASP's mean charges of an element differed by 0.01 e in the median, and by about 0.3 e at most, in perchlorates, where our DFT code's match a calculation with all the electrons."}, "notes": ["A Bader charge is not an oxidation state: in a salt it's usually smaller, and in an alloy it also counts how the atoms share the space.", "Our own script averages the atoms' charges, and gives any maximum of the density on a bond between two like atoms of a non-metal or metalloid to those atoms.", "The values leave out spin–orbit coupling.", "The remaining notes are on the crystal's structure and ground state.", "In our tests on five chlorides and bromides, the gap in r²SCAN with a U was up to 1.5 eV too narrow.", "With spin–orbit coupling a gap in r²SCAN+U+rVV10 is usually too narrow, so it needn't be nearer the real one than the gap without.", "r²SCAN+U+rVV10 can choose the wrong magnetic order, or give one to a crystal that really has none."], "caution": "The crystal's structure or ground state is in some doubt; see the notes after the results.", "values": {"mean_charges_e": {"Rb": 0.86, "Ni": 0.81, "I": -0.56}, "mean_basin_volumes_Å3": {"Rb": 31.1, "Ni": 12.3, "I": 45.1}}, "structure": {"cell": {"a": 7.868, "c": 6.669}, "sites": [["Rb", "2c", "1/3", "2/3", 0.25], ["Ni", "2a", 0, 0, 0], ["I", "6h", 0.8379, 0.6758, 0.25]], "relaxed_in": "r²SCAN+U+rVV10 (U = 2.4 eV on Ni)", "starting_structure": "a guess, made by putting other elements into another crystal's structure, and relaxing or resizing it with learned potentials"}, "ground_state": {"method": "r²SCAN+U+rVV10", "program": "our DFT code", "energy_above_hull_meV_per_atom": 26, "magnetic_order": "antiferromagnetic"}, "notes_on_the_results": {"notes": ["The remaining notes are on the crystal's structure and ground state.", "The ground state's band edges weren't searched for again with spin–orbit coupling, so its gap with that may be too wide."]}, "run_times": {"this_property": ["Our DFT code, r²SCAN+U+rVV10 single point with Bader charges (20 atoms, 108 k-points, spin-polarised): 94 s on 16 vCPUs (Intel Xeon)."]}}